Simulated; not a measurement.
{"formula": "CdSiO3", "space_group": "C2/c", "property": "effective masses", "method": {"name": "r²SCAN without spin–orbit coupling or phonons, as the bare bands' conductivity masses, averaged over each edge's carriers at 300 K", "program": "The DFT code and BoltzTraP2 26.3.1", "known_error": "We have no test on bands as narrow as its holes', whose masses depend strongly on the functional, and whose real carriers often hop as small polarons, while in our tests the electrons' masses of 12 semiconductors were 8% off HSE06's."}, "notes": ["A carrier's mass is the harmonic mean over directions.", "The distance to the next band is the least at one k-point, among the states within 0.1 eV of the edge.", "Coordinates of k are in the reciprocal axes of the conventional cell.", "The remaining notes are on the crystal's structure and ground state.", "The gap in r²SCAN is typically 20 to 30% too narrow, by our tests."], "caution": "The crystal's structure or ground state is in some doubt; see the notes after the results.", "structure": {"cell": {"a": 9.993, "b": 9.643, "c": 5.213, "beta": 103.82}, "sites": [["Cd", "4e", 0, 0.0986, 0.25], ["Cd", "4e", 0, 0.7117, 0.25], ["Si", "8f", 0.2057, 0.415, 0.2628], ["O", "8f", 0.1281, 0.0935, 0.6656], ["O", "8f", 0.1271, 0.2763, 0.1444], ["O", "8f", 0.155, 0.4624, 0.5324]], "relaxed_in": "r²SCAN", "starting_structure": "a calculated one from the Alexandria database"}, "values": {"electron_mass_mₑ": 0.39, "electron_masses_by_direction_mₑ": {"at 30° from the normal to the ab plane": 0.35, "along b": 0.41, "at 5° from [10−1]": 0.44}, "electron_density_of_states_mass_mₑ": 0.39, "effective_density_of_conduction_states_at_300_K_per_cm3": 6.1e+18, "conduction_bottom_at": "Γ", "distance_to_the_next_conduction_band_eV": 2.5, "hole_mass_mₑ": 3.8, "hole_masses_by_direction_mₑ": {"at 12° from the normal to the ab plane": 2.7, "at 12° from a": 4.5, "along b": 5.2}, "hole_density_of_states_mass_mₑ": 8.7, "effective_density_of_valence_states_at_300_K_per_cm3": 6.5e+20, "valence_top_at": "near k = (0.08, 0, 0.38)", "distance_to_the_next_valence_band_eV": 0.0}, "ground_state": {"method": "r²SCAN", "program": "dft", "energy_above_hull_meV_per_atom": 21, "magnetic_order": "none"}, "notes_on_the_results": {"notes": ["The remaining notes are on the crystal's structure and ground state.", "The crystal's relaxation moved far from the starting structure.", "The crystal lies 21 meV per atom above another structure of this formula, a measured one (COD 2206022) in space group P2_1/c."]}, "run_times": {"this_property": ["r²SCAN single point with band energies, 5 runs (20 atoms, 40 k-points): from 11 s (bands at 76 k-points) to 22 s (bands at 320 k-points) on 16 vCPUs (Intel Xeon), summing to 95 s.", "r²SCAN single point with band energies (20 atoms, 40 k-points, bands at 1 k-point): 11 s on 4 vCPUs (Intel Xeon).", "BoltzTraP2, band interpolation and Boltzmann transport (20 atoms, 6 bands, 583 irreducible k-points): 7 s on 4 vCPUs (Intel Xeon).", "Together these used 27 vCPU-minutes."]}}